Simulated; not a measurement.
{"formula": "CrCo5Al4", "space_group": "P4/mmm", "property": "optical response and colour of a metal", "method": {"name": "r²SCAN", "program": "dft", "known_error": "In our tests on 21 metals, its reflectance near 633 nm missed the measured one by 4 percentage points in the median, but by 19 to 28 in copper, TiN and AuAl₂, and in an earlier test by 38 in VN."}, "notes": ["The spectrum is that of independent particles, without local fields or spin–orbit coupling. The free electrons' damping isn't calculated, but taken as 0.1 eV. The transitions between bands are smeared by 0.1 eV, and their lifetimes, which would smooth peaks and dips, are left out.", "A reflectance is a flat surface's at normal incidence, and the colour is that of its mirror reflection in daylight. They and ε are means over polarisations. The film is free-standing and has that mean ε, and the sunlight is AM1.5G. The sphere is far smaller than the wavelength, and a value for a range is a mean over photon energy. The dip is the lowest clear local minimum from 390 to 750 nm, and its place is only rough.", "These are the figures of the magnetic order that is given, and can change much with that order. The plasma energy and colour can be far off if the moments are false.", "The lowest plasmon is taken as the first energy at which ε₁ rises through zero with an ε₂ under 2, or under 5 if that zero is sharp. The strongest peak of energy loss can lie far higher. Over 8 eV ε₁ often grazes zero, so the plasmon can be many eV wide, and another zero could have counted. Its energy hasn't been tested against measurement.", "The remaining notes are on the crystal's structure and ground state.", "r²SCAN puts the magnetic metals Cr, Fe and Co too low in energy beside many of their compounds, so one that has been made can seem unstable, most of all where that element is among its competing phases.", "r²SCAN can give a metal moments that are too large, or that the real one lacks, and can choose the wrong order."], "caution": "The crystal's structure or ground state is in some doubt; see the notes after the results.", "values": {"unscreened_plasma_energy_of_free_electrons_eV": 3.03, "least_unscreened_plasma_energy_over_polarisations_eV": 2.64, "polarisation_of_plasmon_and_onset": "across c", "lowest_plasmon_eV": 18.53, "interband_onset_eV": null, "reflectance_percent": {"450 nm": 48, "550 nm": 48, "633 nm": 48, "650 nm": 48}, "permittivity_at_633_nm": {"ε1": 6.3, "ε2": 18}, "dip_in_reflectance": {"wavelength_nm": 600, "reflectance_percent": 48}, "interband_ε2": {"0.5 eV": 45, "0.75 eV": 36, "1 eV": 28, "1.25 eV": 26, "1.5 eV": 21, "2 eV": 18, "3 eV": 18, "5 eV": 8.9}, "colour_CIELAB": {"L*": 75, "a*": -1, "b*": -1, "C*": 1}, "sunlight_absorbed_by_an_opaque_piece_percent": 47, "daylight_through_a_10_nm_film_percent": 24, "width_of_hyperbolic_range_eV": 0.0, "absorption_of_a_small_sphere_in_water_um2_per_um3": {"400 to 700 nm": 12, "700 to 1350 nm": 5.5}, "mean_interband_ε2_from_800_to_2500_nm": 30}, "structure": {"cell": {"a": 2.824, "c": 14.262}, "sites": [["Cr", "1a", 0, 0, 0], ["Co", "1d", 0.5, 0.5, 0.5], ["Co", "2h", 0.5, 0.5, 0.0985], ["Co", "2h", 0.5, 0.5, 0.3016], ["Al", "2g", 0, 0, 0.1995], ["Al", "2g", 0, 0, 0.4003]], "relaxed_in": "r²SCAN", "starting_structure": "a calculated one from the Alexandria database"}, "ground_state": {"method": "r²SCAN", "program": "dft", "energy_above_hull_meV_per_atom": 43, "magnetic_order": "ferromagnetic", "kind_of_order_is_decided_in_this_method": false}, "notes_on_the_results": {"notes": ["The free electrons' plasma energy is 3.03 eV (3.2 across c and 2.6 along c). The plasmon is given for light polarised across c, where the crystal conducts best. That polarisation's ε₁ first rises through zero at 0.60 eV, but with an ε₂ of 38 that is too damped to count as a plasmon. The lowest zero that is sharp, or has little loss, is the plasmon at 18.53 eV.", "Up to 8 eV, the mean ε₂ of the transitions between bands has a local peak of 11 at 5.4 eV. For light polarised across c, the ε₂ of the transitions between bands is already over 1 at 0.3 eV, the lowest energy that is looked at, so no onset is given. A clear window, in which it stays under 1 just above the plasmon, is looked for only where the plasmon lies under 5 eV.", "At 633 nm, depending on the polarisation, it reflects 47% across c and 50% along c, a contrast of 3 points.", "Between 0.5 and 5 eV, a small sphere of it in water absorbs with its most prominent peak at 4.25 eV, where its cross-section for each volume is 44 μm² per μm³ and ε is −0.06 + 8.2i for the polarisation that absorbs most. The sphere's plasmon needs ε₁ near −3.5 and a small ε₂.", "From 6.14 eV to 6.69 eV, ε₁ is negative for one polarisation and positive for another, and that is the widest of several such stretches. But to count as hyperbolic it has to be larger in size than ε₂ in both, and no such range is 0.05 eV wide. Within that stretch it comes nearest at 6.35 eV, where ε is 0.60 + 8.3i across c and −0.63 + 8.2i along c.", "The remaining notes are on the crystal's structure and ground state.", "The magnetic order is undecided, since the lowest states are too close to rank with confidence."]}, "run_times": {"this_property": ["r²SCAN single point with independent-particle optics (10 atoms, 784 k-points, 127 bands, k·p interpolation between the k-points, spin-polarised): 5.5 min on 4 vCPUs (AMD EPYC)."]}}